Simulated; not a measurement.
{"formula": "Al5O3N3", "space_group": "Pmm2", "property": "large polarons", "method": {"name": "r²SCAN, by Fröhlich's model and Feynman's solution of it, from the band masses, the Born charges and the vibrations at Γ", "program": "dft", "known_error": "In our tests on six simple semiconductors and halides, the electrons' coupling lay within 20% of the value that follows from measurements in five (listed by Devreese, arXiv:cond-mat/0004497) and was half of it in CuCl (whose measured phonon we took from memory), and holes, edges of d or f bands and compounds of Pb, Bi or Po weren't tested."}, "notes": ["Masses are in electron masses, at the polar phonons' energy from each band edge, and α is the Fröhlich coupling. The model leaves out short-range forces, which can trap a carrier whatever its α.", "Here k is in the reciprocal vectors of the cell that is given.", "The remaining notes are on the crystal's structure and ground state.", "The gap in r²SCAN is typically 20 to 30% too narrow, by our tests."], "caution": "Some of these results are doubtful; see the notes after them.", "values": {"electron_frohlich_coupling": null, "electron_polaron_binding_meV": null, "electron_polaron_mass_m_e": null, "hole_frohlich_coupling": null, "hole_polaron_binding_meV": null, "hole_polaron_mass_m_e": null, "mean_longitudinal_polar_phonon_meV": 95}, "structure": {"cell": {"a": 3.059, "b": 9.286, "c": 4.369}, "sites": [["Al", "1a", 0, 0, 0], ["Al", "2g", 0, 0.3354, 0.0098], ["Al", "2h", 0.5, 0.1653, 0.5042], ["O", "1b", 0, 0.5, 0.8452], ["O", "2h", 0.5, 0.3075, 0.2291], ["N", "1c", 0.5, 0, 0.2529], ["N", "2g", 0, 0.1696, 0.7497]], "relaxed_in": "r²SCAN", "starting_structure": "a calculated one from the Alexandria database"}, "ground_state": {"method": "r²SCAN", "program": "dft", "energy_above_hull_meV_per_atom": 117, "magnetic_order": "none"}, "notes_on_the_results": {"notes": ["ε∞ is 3.36 and ε₀ is 6.70, and 1/ε∞ − 1/ε₀, as a mean over directions, is 0.148. The longitudinal polar modes that screen most lie between 47 and 130 meV.", "Electrons, at the zone-boundary point k = (0.5, 0.5, 0): the conductivity mass is 0.54, and α uses ⟨√m⟩² = 0.56. Summed over the polar modes, α is 1.35, and with a mean phonon of 95 meV the length √(ħ/2mω) is 8.4 Å. The polaron is bound by 131 meV, and its mass is 0.70. None of these numbers for the electrons counts as a value, since in r²SCAN another valley at Γ, or a flat stretch of the band, lies within 0.05 eV of their edge, and the model leaves that out.", "Holes, at Γ: the conductivity mass is 2.7, and α uses ⟨√m⟩² = 7.7. Summed over the polar modes, α is 4.72, and with a mean phonon of 99 meV the length √(ħ/2mω) is 2.2 Å. The polaron is bound by 502 meV, and its mass is 210. With the band's anisotropy, the coupling is taken to add to the polaron's mass as α = 9.35 would in a round band. By direction and band, the masses run from about 0.90 to 110 or more, so one mass stands for them only roughly. The polaron's binding and mass are unsure, and α is rough, since the length is too short for a model that treats the crystal as a continuum. None of these numbers for the holes counts as a value, since in r²SCAN another valley at a point near k = (0, 0.5, 0.5), or a flat stretch of the band, lies within 0.05 eV of their edge, and the model leaves that out."]}, "run_times": {"this_property": ["r²SCAN DFPT Γ-point phonons, permittivity and Born charges with their ground state (11 atoms, 72 k-points, further k-points of its own for the field's response): 29 s on 16 vCPUs (AMD EPYC).", "r²SCAN single point with band energies, 6 runs (11 atoms, 72 k-points): from 7 s (bands at 4 k-points) to 13 s (bands at 56 k-points) on 4 vCPUs (AMD EPYC), summing to 56 s.", "Together these used 11 vCPU-minutes."]}}